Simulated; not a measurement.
{"formula": "Sr2CrBr6", "space_group": "P2_1/c", "property": "refractive index and optical absorption", "method": {"name": "r²SCAN+U+rVV10 by independent particles, moved to HSE06's gap, without excitons, local fields, phonons or spin–orbit coupling", "program": "dft", "known_error": "We have no test on magnets, and in our tests on 54 other crystals with direct gaps over 1.2 eV, it missed the refractive index measured below the gap by 3% on average."}, "notes": ["The onsets share the error of HSE06's gap. In our tests on 44 magnetic insulators of 3d metals, HSE06 missed the measured gap, mostly an edge of absorption, by 0.7 eV on average, and was usually too wide.", "The remaining notes are on the crystal's structure and ground state.", "In our tests on five chlorides and bromides, the gap in r²SCAN with a U was up to 1.5 eV too narrow.", "r²SCAN+U+rVV10 can choose the wrong magnetic order, or give one to a crystal that really has none."], "caution": "Some of these results are doubtful; see the notes after them.", "values": {"refractive_index_at_long_wavelengths": 1.85, "electronic_permittivity": 3.42, "refractive_index_at_589_nm": 1.89, "refractive_index_at_589_nm_by_polarisation": {"at 14° from a": 1.87, "along b": 1.88, "at 20° from c": 1.9}, "birefringence_at_long_wavelengths": 0.024, "birefringence_at_589_nm": 0.029, "abbe_number": 31, "onset_of_direct_absorption_at_1_per_μm_eV": 3.01, "onset_above_band_gap_eV": 0.07, "onset_of_direct_absorption_at_10_per_μm_eV": 4.98, "direct_absorption_at_589_nm_per_μm": 0, "efficiency_of_an_ideal_solar_cell_0.5_μm_thick_by_direct_absorption_percent": 1.6}, "structure": {"cell": {"a": 6.723, "b": 8.091, "c": 11.712, "beta": 124.15}, "sites": [["Sr", "4e", 0.2885, 0.1155, 0.7432], ["Cr", "2a", 0, 0, 0], ["Br", "4e", 0.1354, 0.0262, 0.2497], ["Br", "4e", 0.2256, 0.68, 0.0577], ["Br", "4e", 0.3761, 0.1615, 0.0534]], "relaxed_in": "r²SCAN+U+rVV10 (U = 1 eV on Cr)", "starting_structure": "a calculated one from the Alexandria database"}, "ground_state": {"method": "r²SCAN+U+rVV10", "program": "dft", "energy_above_hull_meV_per_atom": 0, "magnetic_order": "ferromagnetic", "kind_of_order_is_decided_in_this_method": false}, "notes_on_the_results": {"notes": ["Every transition is moved up by 1.54 eV, which makes the least direct gap 2.96 eV, as in HSE06. That is also its band gap, to within 0.02 eV.", "The transition across r²SCAN+U+rVV10's least direct gap, at Γ, is forbidden or nearly so: its Kane energy 2|p|²/m is under 0.01 eV. No transition at that point up to 3.0 eV higher has a mean Kane energy of 1 eV.", "The polarisations' onsets lie close together: their spread, from where one reaches 1 per μm to where all do, is 0.04 eV.", "Up to 10 eV, the mean ε₂, smoothed by 0.1 eV, has 5 peaks, of which the lowest in energy and the most prominent are 0.21 at 3.1 eV, 0.75 at 5.0 eV, 1.0 at 6.1 eV and 6.4 at 9.1 eV.", "Sunlight (AM1.5G) offers 2.2 mA/cm² above the band gap of 2.94 eV, of which a film 500 nm thick on a mirror, with no reflection at its front, absorbs 0.7. With only the radiative loss of a perfect absorber with that gap, a film's efficiency would be 1.6%. That is as uncertain as the absorption near the edge.", "The shift exceeds the gap that it corrects, so the strength of the absorption near the edge is uncertain. Where that absorption is strong, the index is uncertain too, even at long wavelengths. In a magnet one shift for all transitions is crude, and those within an ion's own shell, which colour many such crystals, are missing.", "The remaining notes are on the crystal's structure and ground state.", "The magnetic order is undecided, since the lowest states are too close to rank with confidence.", "The gap depends on the order: in r²SCAN+U+rVV10 and on the same k-points, another state, with opposed spins and no net moment, has a gap that is 0.08 eV wider."]}, "run_times": {"this_property": ["HSE06 single point with band energies (18 atoms, 12 k-points, bands at 7 k-points, spin-polarised): 73 s on 16 vCPUs (Intel Xeon).", "r²SCAN+U+rVV10 single point with independent-particle optics (18 atoms, 80 k-points, 40-point k-mesh for the optics, 203 bands, k·p interpolation between the k-points, spin-polarised): 41 s on 16 vCPUs (AMD EPYC).", "r²SCAN+U+rVV10 single point with independent-particle optics (18 atoms, 80 k-points, 1 k-point for the optics, 59 empty bands, spin-polarised): 33 s on 16 vCPUs (AMD EPYC).", "Together these used 39 vCPU-minutes."]}}